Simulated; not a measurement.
{"formula": "AgCuF3", "space_group": "C2/c", "property": "Bader charges", "method": {"name": "r²SCAN+U (U = 3 eV on Cu), with Bader's analysis of the density", "program": "our DFT code", "known_error": "In our tests on over 100 crystals, our DFT code's and VASP's mean charges of an element differed by 0.01 e in the median, and by about 0.3 e at most, in perchlorates, where our DFT code's match a calculation with all the electrons."}, "notes": ["A Bader charge is not an oxidation state: in a salt it's usually smaller, and in an alloy it also counts how the atoms share the space.", "Our own script averages the atoms' charges, and gives any maximum of the density on a bond between two like atoms of a non-metal or metalloid to those atoms.", "The remaining notes are on the crystal's structure and ground state.", "In our tests on five chlorides and bromides, the gap in r²SCAN with a U was up to 1.5 eV too narrow. We have tested no fluoride, whose gap may be several eV too narrow.", "r²SCAN+U can choose the wrong magnetic order, or give one to a crystal that really has none.", "Where Cu is beyond divalent, the gap and the moments can be false: r²SCAN with a U gave both to LaCuO₃, whose films are paramagnetic metals (Wang et al., arXiv:2504.07369, 2025).", "With a U, an order of the d orbitals can distort a crystal far more than it really does."], "values": {"mean_charges_e": {"Ag": 0.8, "Cu": 1.44, "F": -0.75}, "mean_basin_volumes_Å3": {"Ag": 18.1, "Cu": 8.6, "F": 11.8}}, "structure": {"cell": {"a": 9.427, "b": 5.764, "c": 5.698, "beta": 126.79}, "sites": [["Ag", "4e", 0, 0.2437, 0.25], ["Cu", "4c", 0.25, 0.25, 0], ["F", "4e", 0, 0.6538, 0.25], ["F", "8f", 0.1991, 0.0227, 0.1784]], "relaxed_in": "r²SCAN+U (U = 3 eV on Cu)", "starting_structure": "a calculated one from the Alexandria database"}, "ground_state": {"method": "r²SCAN+U", "program": "our DFT code", "energy_above_hull_meV_per_atom": 1, "magnetic_order": "antiferromagnetic"}, "notes_on_the_results": {"notes": ["The remaining notes are on the crystal's structure and ground state.", "The crystal's relaxation began in space group Imma with 10 atoms in the primitive cell, and didn't keep that symmetry."]}, "run_times": {"this_property": ["Our DFT code, r²SCAN+U single point with Bader charges (20 atoms, 150 k-points, spin-polarised): 44 s on 16 vCPUs (AMD EPYC)."]}}